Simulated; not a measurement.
{"formula": "Sn3TeS8", "space_group": "R-3m", "property": "orbital make-up of the electronic states", "method": {"name": "r²SCAN+rVV10, with Löwdin's projections of the states", "program": "our DFT code", "known_error": "In our tests on 61 crystals, our DFT code and VASP agreed within 0.05 eV on a centre and 1 point on a share nine times in ten, but another choice of orbitals often changes a share by 10 to 60% of itself, and typically moves a centre by 0.1 eV, or by 0.3 for an early metal's d and 0.7 for a metal's p."}, "notes": ["Our DFT code projects the states on free atoms' orbitals, made orthogonal by Löwdin's method, and our own script averages over energy, so counts and shares are approximate.", "A shell's centre is the mean energy of the middle 80% of its filled states, over all its element's atoms, and its marks are the means around their 10% and 90% points. Its count includes its share of the bonds, so a formally empty shell has one too.", "Energies are from the valence-band top, and states are counted down to −17 eV. A shell may have gaps between its marks, so its centre is a mean and needn't be a level. Weight in a distant band can pull a mark far out, and the centre too.", "The shares of the highest filled and the lowest empty state are means over any states that are degenerate with them. Those within 0.3 eV can differ, since a flatter band nearby can outweigh that state.", "The rest of the states lies in shells that aren't named, such as most elements' outer s, or in no orbital, as between the atoms.", "These states are calculated without spin–orbit coupling, which would split Sn 5p and Te 5p.", "The remaining notes are on the crystal's structure and ground state.", "Without spin–orbit coupling, a narrow gap in r²SCAN+rVV10 of a compound of Sb, Te, Hg or Tl can be too wide as well as too narrow."], "values": {"filled_shells": {"Sn 5s": {"electrons_per_atom": 1.2, "centre_eV": -8.37, "lower_mark_eV": -14.2, "upper_mark_eV": -6.1}, "Sn 5p": {"electrons_per_atom": 2.0, "centre_eV": null, "lower_mark_eV": null, "upper_mark_eV": -2.7}, "Te 5s": {"electrons_per_atom": 2.0, "centre_eV": -11.14, "lower_mark_eV": -15.2, "upper_mark_eV": -1.1}, "Te 5p": {"electrons_per_atom": 3.0, "centre_eV": null, "lower_mark_eV": null, "upper_mark_eV": -3.1}, "S 3p": {"electrons_per_atom": 4.5, "centre_eV": -2.78, "lower_mark_eV": -6.0, "upper_mark_eV": -1.1}}, "shares_within_0.3_eV_of_the_valence_band_top_percent": {"S 3p": 81, "Te 5s": 15, "Sn 5p": 1, "the rest": 2}, "shares_within_0.3_eV_of_the_conduction_band_bottom_percent": {"S 3p": 51, "Sn 5s": 38, "Sn 5p": 1, "the rest": 9}, "shares_of_the_highest_filled_state_percent": {"S 3p": 83, "Te 5s": 15, "Sn 5p": 1, "the rest": 1}, "shares_of_the_lowest_empty_state_percent": {"S 3p": 52, "Sn 5s": 39, "the rest": 9}}, "structure": {"cell": {"a": 7.395, "c": 18.018}, "sites": [["Sn", "9d", 0.5, 0, 0.5], ["Te", "3b", 0, 0, 0.5], ["S", "6c", 0, 0, 0.2472], ["S", "18h", 0.1612, 0.8388, 0.0838]], "relaxed_in": "r²SCAN+rVV10", "starting_structure": "a calculated one from the Alexandria database"}, "ground_state": {"method": "r²SCAN+rVV10", "program": "our DFT code", "energy_above_hull_meV_per_atom": 34, "magnetic_order": "none"}, "notes_on_the_results": {"notes": ["Part of Sn 5p lies far down, among the s bands, which pull its lower mark down to −13.6 eV, and can pull its centre too, which comes out at −6.50 eV, so neither is given as a value.", "Part of Te 5p lies far down, among the s bands, which pull its lower mark down to −12.2 eV, and can pull its centre too, which comes out at −5.52 eV, so neither is given as a value.", "The remaining notes are on the crystal's structure and ground state.", "The crystal's relaxation began in space group C2/m with 12 atoms in the primitive cell, and ended within 0.03 Å of the higher symmetry of space group R-3m."]}, "run_times": {"this_property": ["Our DFT code, r²SCAN+rVV10 single point with density of states (12 atoms, 5×5×5 k-mesh, 9×9×9 k-mesh for the density of states): 26 s on 16 vCPUs (AMD EPYC)."]}}